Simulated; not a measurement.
{"formula": "Ga3AlN4", "space_group": "P-43m", "property": "point defect", "of": {"defect": "Fe on Ga's site"}, "method": {"name": "r²SCAN supercell at one k-point, searched from several starting structures in PBEsol, corrected for its size, and set against HSE06's band edges", "program": "VASP 6.6.1, with our DFT code for the band edges and the permittivity, and pydefect 0.10.1 for the correction", "known_error": "Twenty-nine levels of Ti to Cu, nearly all in tetrahedral semiconductors, were 0.2 eV from measured ones on average, but both in gaps of over 3.5 eV were 0.8 too high; formation energies were 0.5 eV off for Schottky and Frenkel pairs, nearly all in halides, and a like calculation of neutral oxygen vacancies was 0.8 eV off."}, "notes": ["Only the nearest neighbours are listed, so longer bonds may be left out.", "The remaining notes are on the crystal's structure and ground state.", "The gap in r²SCAN is typically 20 to 30% too narrow, by our tests."], "caution": "Some of these results are doubtful; see the notes after them.", "values": {"stable_charges": null, "transition_levels": null, "formation_energy_with_fermi_level_at_valence_band_top_eV": null, "formation_energy_with_fermi_level_in_mid_gap_eV": null}, "structure": {"cell": {"a": 4.466}, "sites": [["Ga", "3c", 0, 0.5, 0.5], ["Al", "1a", 0, 0, 0], ["N", "4e", 0.2447, 0.2447, 0.2447]], "relaxed_in": "r²SCAN", "starting_structure": "a calculated one from the Open Quantum Materials Database"}, "ground_state": {"method": "r²SCAN", "program": "our DFT code", "energy_above_hull_meV_per_atom": 12, "magnetic_order": "none"}, "notes_on_the_results": {"notes": ["Charges from +3 to −3 were calculated, in a supercell of 72 atoms whose images lie 10.0 Å apart. There, at one mean-value k-point, away from Γ, VASP relaxed 32 defect structures with PBEsol, and then, with r²SCAN, the best at each charge that the defect held. A relaxation stops, often at its first step in the second functional, once it is predicted to gain under 4 meV more in the first or 8 meV in the second, and that gain is counted. One that runs out of steps may have up to 50 meV left. The size correction (after Kumagai and Oba) uses a static permittivity of 9.4.", "The band edges are HSE06's, by our DFT code, 3.6 eV apart. Aligned by the mean electrostatic potential, HSE06's valence-band top lies 0.59 eV below r²SCAN's, and its conduction-band bottom 0.24 eV above r²SCAN's, whose gap is 2.80 eV with the supercell's settings. Unless it is said below, a deep level stays put while those edges move, so its depth changes by that edge's shift.", "The defect's levels aren't settled, since at a charge of −1 a run didn't finish or didn't settle.", "The study goes on without counting those runs of the defect, so none of the numbers below is settled. As the Fermi level rises through the gap, the defect's charge goes from +2 to +1, then 0. (+2/+1) lies 0.20 eV above the valence-band top and 3.43 eV below the conduction-band bottom. (+1/0) lies 0.77 eV above the valence-band top and 2.86 eV below the conduction-band bottom.", "At a charge of 0, with five unpaired electrons and 84% of the atoms' spin on one Fe, it has 4 N at 1.96 Å, where Ga had 4 N at 1.95 Å. At a charge of +1, with four unpaired electrons and 89% of the atoms' spin on one Fe, it has 4 N at 1.90 Å, where Ga had 4 N at 1.95 Å. At a charge of +2, with three unpaired electrons and 88% of the atoms' spin on one Fe, it has 4 N at 1.85 Å, where Ga had 4 N at 1.95 Å.", "Formation energy, not settled: 1.43 eV with the Fermi level in mid-gap (0.46 eV at the valence-band top and 1.43 eV at the conduction-band bottom), under the conditions of growth that favour the defect most, with chemical potentials, counted from the elements at 0 K, of −0.08 eV for Fe and −0.28 eV for Ga, in equilibrium with N₂ gas at 1000 K and 1 bar, solid AlN from the Materials Project and solid Fe₃Ga from the Materials Project. These energies put the crystal 12 meV per atom above its competing phases of other formulas, which is within the functional's error, so it is taken as level with them, which narrows the chemical potentials' range or fixes them.", "At a charge of +1 the defect can capture an electron from the conduction-band bottom, which frees 2.86 eV. Its luminescence isn't settled, since its levels aren't, so these numbers are only for information. The atoms then move, by 1.0 amu^½ Å in mass-weighted distance, and give 0.51 eV to phonons, so the emission peaks at 2.35 eV. Of that relaxation, 0.18 eV is the correction for the cell's size, mostly for the ions' polarisation beyond it. The motion and its forces are only those within the cell. By the forces that set off that motion, the phonons' mean energy is 79 meV, and so the Huang–Rhys factor is 6.5. That makes the band 0.47 eV wide at half its height in the cold, and 0.49 eV at 300 K. The two states' parabolas cross 2.7 eV up, which is the classical barrier to capture without light. Any error in HSE06's gap passes into these energies.", "At a charge of −1 at least one starting structure didn't settle, or rearranged the whole cell, and is left out. Where Fe has a partly filled d or f shell, its levels are less sure, since r²SCAN misplaces such a shell. That near the valence-band top, and at so high a charge, (+2/+1) may not lie in the gap at all, given the error of the correction for the cell's size.", "The remaining notes are on the crystal's structure and ground state.", "Another structure of this formula, one from the Materials Project in space group Pm, lies 8 meV per atom below the crystal."]}, "run_times": {"this_property": ["Our DFT code, r²SCAN single point (8 atoms, 5×5×5 k-mesh): 5 s on 4 vCPUs (AMD EPYC).", "Our DFT code, HSE06 single point (8 atoms, 5×5×5 k-mesh): 6 s on 16 vCPUs (AMD EPYC).", "Our DFT code, r²SCAN single point with band energies (8 atoms, 256 k-points, bands at 4 k-points): 6 s on 4 vCPUs (AMD EPYC).", "Our DFT code, r²SCAN DFPT Γ-point phonons, permittivity and Born charges with their ground state (8 atoms, 256 k-points, further k-points of its own for the field's response): 11 s on 16 vCPUs (AMD EPYC).", "pydefect, finite-size charge corrections, 35 runs: 2 to 3 s each on 4 vCPUs (AMD EPYC), summing to 78 s.", "Its runs, timed or not, include those on the perfect crystal, and any on an element, but not those behind its hull of competing phases."]}}